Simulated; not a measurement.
{"formula": "Sr3Pt2Ge2", "space_group": "Immm", "property": "plasma frequency and Fermi velocity", "method": {"name": "r²SCAN", "program": "The DFT code and BoltzTraP2 26.3.1", "known_error": "In our tests on 28 metals, its plasma frequencies missed the measured ones by 13% in the median and were mostly too high, most of all in the magnets Fe and FeSn, at 1.7 and 2.6 times the measured."}, "notes": ["BoltzTraP2 interpolated the bands from 1331 irreducible k-points. The sums over the Fermi surface are at 300 K, without spin–orbit coupling. The plasma frequency is Drude's, unscreened. All electrons are taken to have one mean free path λ, which isn't calculated. Correlations that make electrons heavier are left out."], "values": {"plasma_frequency_eV": 2.71, "rms_fermi_velocity_1e5_m_per_s": 3.21, "resistivity_times_mean_free_path_1e-16_ohm_m2": 25.1, "lowest_plasma_frequency_eV": 1.61, "highest_plasma_frequency_eV": 3.73, "resistivity_times_mean_free_path_along_best_axis_1e-16_ohm_m2": 15.5, "resistivity_times_mean_free_path_along_worst_axis_1e-16_ohm_m2": 52.4}, "structure": {"cell": {"a": 4.363, "b": 4.67, "c": 18.225}, "sites": [["Sr", "2a", 0, 0, 0], ["Sr", "4j", 0.5, 0, 0.1878], ["Pt", "4j", 0.5, 0, 0.3676], ["Ge", "4i", 0, 0, 0.4305]], "relaxed_in": "r²SCAN", "starting_structure": "a calculated one from the Alexandria database"}, "ground_state": {"method": "r²SCAN", "program": "dft", "energy_above_hull_meV_per_atom": 86, "magnetic_order": "none"}, "notes_on_the_results": {"notes": ["The plasma frequency is 3.73 eV along a, 2.35 along c and 1.61 along b, with a root mean square of 2.71. On their own k-mesh, these sums have 0.72 states per eV and atom at the Fermi level.", "The resistivity times λ is 15.5 × 10⁻¹⁶ Ω m² along a, 27.8 along c and 52.4 along b, with a harmonic mean of 25.1."]}, "run_times": {"this_property": ["r²SCAN single point with band energies (7 atoms, 243 k-points, bands at 93 k-points): 15 s on 4 vCPUs (AMD EPYC).", "r²SCAN single point with band energies, 6 runs (7 atoms, 243 k-points): from 9 s (bands at 192 k-points) to 19 s (bands at 1,331 k-points) on 16 vCPUs (AMD EPYC), summing to 75 s.", "BoltzTraP2, band interpolation and Boltzmann transport, 4 runs (7 atoms, 5 bands): from 3 s (192 irreducible k-points) to 9 s (1,331 irreducible k-points) on 4 vCPUs (AMD EPYC), summing to 20 s.", "Together these used 22 vCPU-minutes."]}}